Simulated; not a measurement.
{"material": "amorphous Ge₅₀As₁₄Te₂₆Se₁₀", "nominal_atomic_percent": {"As": 14.0, "Ge": 50.0, "Se": 10.0, "Te": 26.0}, "how_its_cells_were_made": "A learned potential (a NEP) cooled 6 melts of about 100 atoms (starting temperature 1200 K) at 0.7 K/ps, under 0.3 GPa, and another, PET-MAD, annealed them. VASP, in r²SCAN+rVV10 without spin, then relaxed each glass's atoms and volume at 0 K. The melts were cooled under a load, which was chosen to bring six trial glasses near their measured densities. So fast a quench leaves more disorder than a real glass has, and the composition may really crystallise or unmix.", "cells": 6, "density": {"method": "The volume that VASP's r²SCAN+rVV10 gave after the learned potential's quench.", "known_error": "It was about 4% under the measured density in 32 chalcogenide glasses and films.", "g_per_cm3": 5.23}, "thermal_conductivity": {"method": "Calculated by the harmonic theory of Allen and Feldman, in r²SCAN+rVV10 without spin, by our plane-wave PAW DFT code. That relaxed each cell's atoms again at its volume, to 0.003 eV/Å, and found its force constants by perturbation theory, at 300 eV and Γ. They were interpolated to 4×4×4 wavevectors, with the long-ranged forces of the Born charges. Those forces are left out in cells 1, 2, 4, 5 and 6, where the filled and empty levels at that k-point, which may be a defect's, lie within 0.5 eV, and the levels there are smeared by 0.05 eV. A mode's diffusivity sums its couplings to the others by the heat flux, and we gave that sum's delta function a Gaussian's standard deviation of 0.4 to 0.42 meV, which is four spacings of the lower half of the modes. The modes have Bose–Einstein statistics, and the structure is frozen at every temperature. Anharmonicity, the long free paths of sound waves, any electrons' heat and a film's interfaces are left out.", "known_error": "It usually reads low, and it failed its check on changes. For about 35 chalcogenide glasses and films at room temperature, it gave a median of about 0.75 of the measured value, and 0.6 to 1.15 for eight in ten. Most bulk selenides read about 0.7, as did Ge₂Sb₂Te₅, the best-measured film, while one laboratory's films and two Te-rich glasses mostly read high. It followed the changes among bulk Ge–Ga–Se glasses, but among like tellurides it did worse than assuming none. Other temperatures are unchecked, and many such glasses soften or crystallise below 600 K.", "numerical_tests": "In tests on about ten chalcogenide cells, another k-point moved the value at 300 K by up to 4%, and the recommended 500 eV by about 1% at most. Leaving out the Born charges' forces lowered it by 2 to 6%. VASP's force constants, with our own sum, gave 7% more in one cell. Twice the atoms moved GeSe₂'s by −1 ± 3%.", "at_300_k_w_per_m_k": 0.187, "its_standard_error_over_the_cells": 0.004, "by_cell_at_300_k_w_per_m_k": {"1": 0.195, "2": 0.189, "3": 0.173, "4": 0.181, "5": 0.194, "6": 0.193}, "thermal_diffusivity_at_300_k_mm2_per_s": 0.132, "by_temperature_w_per_m_k": {"100 K": 0.169, "150 K": 0.179, "200 K": 0.184, "250 K": 0.186, "300 K": 0.187, "400 K": 0.189, "500 K": 0.189, "600 K": 0.19}}, "minimum_thermal_conductivity": {"method": "Cahill and Pohl's formula, for comparison, with the speeds of sound from Voigt's averages of VASP's r²SCAN+rVV10 elastic constants. For those a learned potential proposed how the ions follow a strain.", "known_error": "It reads high. For about 35 chalcogenides, the value at 300 K was a median 1.3 times the measured one, and 1.1 to 2.1 for eight in ten. Such cells' Young's moduli average about 14% under the measured ones, so the speeds are probably a little low.", "longitudinal_and_transverse_speeds_km_per_s": [2.9, 1.63], "at_300_k_w_per_m_k": 0.36, "at_high_temperature_w_per_m_k": 0.37}, "thermodynamics": {"method": "Our harmonic sums over the same r²SCAN+rVV10 modes of our DFT code, at constant volume.", "known_error": "They weren't checked against measurements. They leave out anharmonicity, expansion, the glass transition and the configurational entropy.", "heat_capacity_j_per_g_k": {"100 K": 0.204, "150 K": 0.24, "200 K": 0.257, "250 K": 0.266, "300 K": 0.271, "400 K": 0.277, "500 K": 0.279, "600 K": 0.281}, "vibrational_entropy_at_300_k_j_per_k_and_mole_of_atoms": 41.2, "zero_point_energy_mev_per_atom": 25.2}, "vibrations": {"method": "Our sums over the same harmonic r²SCAN+rVV10 modes and Allen–Feldman diffusivities of our DFT code, with the cells pooled. A participation ratio is 1 where all atoms share a mode's energy equally.", "known_error": "They weren't checked against measurements. In four cells of various glasses, VASP's wavenumbers agreed within about 5 cm⁻¹ (root mean square). So small a cell describes the lowest band poorly, and overstates a localised mode's participation ratio.", "columns": ["per cent of the modes", "their mean diffusivity in mm²/s", "per cent of the conductivity at 300 K", "their mean participation ratio at Γ", "per cent of the infrared intensity at Γ, by the Born charges of cell 3"], "by_wavenumber_per_cm": {"0 to 20": [1.1, 0.791, 7.1, 0.19, 0.8], "20 to 40": [7.0, 0.343, 19.2, 0.37, 2.7], "40 to 60": [11.4, 0.255, 23.0, 0.43, 5.4], "60 to 80": [13.0, 0.197, 20.2, 0.48, 5.5], "80 to 100": [10.6, 0.145, 12.0, 0.46, 4.6], "100 to 120": [6.1, 0.096, 4.5, 0.35, 6.2], "120 to 140": [4.8, 0.069, 2.6, 0.28, 10.9], "140 to 160": [5.9, 0.053, 2.4, 0.24, 6.9], "160 to 180": [6.8, 0.053, 2.7, 0.23, 11.3], "180 to 200": [6.6, 0.039, 1.9, 0.21, 9.1], "200 to 220": [7.6, 0.034, 1.9, 0.2, 10.4], "220 to 240": [7.3, 0.026, 1.4, 0.16, 12.0], "240 to 260": [6.4, 0.019, 0.8, 0.13, 7.0], "260 to 280": [4.1, 0.012, 0.3, 0.09, 4.6], "280 to 300": [1.2, 0.005, 0.0, 0.04, 2.6]}}, "run_times": ["r²SCAN+rVV10 relaxation, perturbation theory and Allen–Feldman sums in our DFT code, 5 runs (100 atoms): 907 to 1,048 s each on 16 vCPUs (AMD EPYC).", "r²SCAN+rVV10 relaxation, perturbation theory with a field and Allen–Feldman sums in our DFT code (100 atoms): 1,095 s on 16 vCPUs (AMD EPYC)."]}